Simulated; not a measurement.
{"formula": "CoRhSi", "space_group": "Cmcm", "property": "magnetic ground state among collinear orders", "method": {"name": "r²SCAN", "program": "dft", "known_error": "On metals of V to Ni other than oxides and halides in our tests, it told rightly whether a magnet has a net moment or is an antiferromagnet in 82 of 96, made strong magnets' net moments 14% too large on average, and gave moments to 13 of 22 that have no magnetic order. Its competing phases and elements may have used any of our builds. Put on one zero, their energies agreed within 0.13 meV per atom in nine of ten, but about one magnetic run in fifty ended in another state."}, "notes": ["The moments are spins alone, and a site's is that within a sphere whose radius is about 0.4 of its atom's shortest bond.", "r²SCAN puts the magnetic metals Cr, Fe and Co too low in energy beside many of their compounds, so one that has been made can seem unstable, most of all where that element is among its competing phases.", "Plain r²SCAN's moments in the antiferromagnetic metals that we tested were about right where the measured ones are large, but 1 to 2 μB too high where those are about 2 μB or less. Plain r²SCAN also gives moments, small or large, to many metals that have no magnetic order."], "caution": "Some of these results are doubtful; see the notes after them.", "structure": {"cell": {"a": 3.736, "b": 8.215, "c": 4.745}, "sites": [["Co", "4a", 0, 0, 0], ["Rh", "4c", 0, 0.297, 0.25], ["Si", "4c", 0, 0.6064, 0.25]], "relaxed_in": "r²SCAN", "starting_structure": "a calculated one from the Alexandria database"}, "values": {"magnetic_order": "antiferromagnetic", "kind_of_order_is_decided_in_this_method": true, "net_moment_μB_per_formula_unit": 0.0, "site_moments_μB": {"Co": [1.54, -1.54], "Rh": [0.04, -0.04]}, "list_of_orders": [{"order": "the ground state's order (spins opposed in none of the Co–Co pairs at 2.37 Å, all at 3.74 Å and half at 4.51 Å)", "energy_meV_per_magnetic_atom": -67}, {"order": "parallel spins", "energy_meV_per_magnetic_atom": 0}, {"order": "spins opposed in none of the Co–Co pairs at 2.37 Å, none at 3.74 Å and all at 4.51 Å", "energy_meV_per_magnetic_atom": 0.3}, {"order": "spins opposed in half of the Co–Co pairs at 2.37 Å, all at 3.74 Å and half at 4.51 Å", "energy_meV_per_magnetic_atom": 63}, {"order": "spins opposed in all of the Co–Co pairs at 2.37 Å, none at 3.74 Å and all at 4.51 Å (1.2 μB on Co)", "energy_meV_per_magnetic_atom": 116}]}, "ground_state": {"method": "r²SCAN", "program": "dft", "energy_above_hull_meV_per_atom": 35}, "notes_on_the_results": {"notes": ["By their coarse meshes of k-points, the list's energies can be several meV off.", "The crystal's relaxation moved far from the starting structure.", "The crystal's relaxation began in space group Pnma with 12 atoms in the primitive cell, and ended within 0.03 Å of the higher symmetry of space group Cmcm.", "Spins are parallel out to 2.37 Å, and opposed in all of the Co–Co pairs at 3.74 Å and in all at 4.43 Å. The spins form (100) layers 1.9 Å apart, two up and two down.", "This is the lowest state found from 28 collinear starts. The list's distances and energies, per Co, are from rougher runs with fewer k-points, on one structure close to the final one. With the two compared states relaxed and with the full k-points, this state lies 68 meV per Co below parallel spins. The list leaves out further states, from +134 up.", "Parallel spins gain 17.5 meV per Co in another structure, to which an opposed order led, and the comparison allows for that."]}}